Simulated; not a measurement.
{"step": "C–H → bare C + H in a nearby bond", "site": "a dangling bond on C, backed by three Si", "place": "0.8 Å into the 4H-SiC from interface 2, the C face, (000-1), of 4H-SiC under SiO₂", "stack": "SiO₂ on the polar faces of 4H-SiC", "series": ["H that leaves one passivated site, to end in a nearby bond (at H187, a dangling bond on C, backed by three Si) in a stack of SiO₂ on the polar faces of 4H-SiC, by the charge", "the step X–H → bare X + H in a nearby bond (X is the site's own atom), at the dangling bonds in a stack of SiO₂ on the polar faces of 4H-SiC"], "model": "The clean cell has 282 atoms and is 11.1 × 11.1 Å in the plane. It repeats 15 Å of 4H-SiC and 11 Å of amorphous SiO₂, with no vacuum. In the plane the 4H-SiC has r²SCAN's lattice constant (a = 3.078 Å). The film is one small, fully bonded network of about 2.2 g/cm³, which stands in for the glass. Interface 1 has 11 Si–O bonds to the film, with one C adatom on three Si. Interface 2 has eight C–Si and three C–O bonds to the film. The cell is one of 48 networks that were annealed by switching bonds under a model of springs, with eight H atoms on chosen sorts of site. The learned potential PET-MAD relaxed the lowest, and r²SCAN chose among eight for a low energy, a clean gap, a small field in the channel and a usual density. The cell was aged until 47 anneals and pushes with PET-MAD proposed nothing that r²SCAN put 0.01 eV lower. r²SCAN then relaxed its atoms and its period. A real interface has many local structures, and this is only one.", "method": "Plane-wave PAW DFT in our DFT code, with waves that fade out about a cutoff of 510 eV and end at 561, the one k-point (¼, ¼, ¼) and 0.01 eV of Gaussian smearing. A model of springs sketched routes for this step, with its possible partners and the sides from which they meet. A learned potential followed those, and proposed 4 routes. The meta-GGA r²SCAN took a single point at each one's top, and relaxed the ends of each, with all atoms free in a fixed lattice. It ran a climbing-image nudged elastic band of five inner images on 1 of them. The screened hybrid HSE06 then relaxed that route's ends and band again. The values in the double range-separated hybrid HISS are single points on HSE06's structures. The values in the GGA RPBE are single points on r²SCAN's structures. The periodic images of each stage's fitted dipole are removed by this study's own model of layered dielectrics. Every functional's start, top and end were solved with a search for lower electronic states. This is one step at one site of one model, and another mechanism can be lower. The energies have no vibrations, tunnelling or temperature.", "known_errors": "Against 10 measured activation energies of H₂'s reaction with dangling bonds and of the H's loss, with zero-point terms, HSE06 was 0.35 eV off on average (16% of their size). That missed our marks, but beat predicting no change between like cases. The others' mean misses were: HISS 0.36 eV (17%), r²SCAN 0.39 eV (18%). At the Si and Ge of a channel, its barriers counted from H₂ in the gas were on average 0.33 eV too low (21%), and its energies to free an H atom 0.48 eV too high (18%). Some of the measured barriers count from H₂ dissolved in the oxide, which could move that first error by 0.1 eV (6%) either way. Those are all in Si, SiGe, SiC or SiO₂, and no other material's, passivant's or step's energy was checked. In 162 cases drawn at random, a wider search from another seed found a top over 0.1 eV lower in r²SCAN for 11, by up to 1.05 eV (65% of its barrier). In 124 cases, VASP's r²SCAN barrier on the same structures differed by 0.01 eV on average (0.9%).", "conventions": "The reaction energy is the end's less the start's. Each is this route's own local minimum, with the reactants or the products side by side, and their lowest form can lie well under it. Atoms keep their numbers in the clean stack, but for added ones and the site's own H, which follow those, and z runs across the layers. Each near atom is given in one periodic image, so a bond may cross the cell's edge. An IAO charge is an atom's charge in our DFT code's intrinsic atomic orbitals.", "bonds_in_HSE06": {"broken": ["C2–H283"], "formed": ["C13–H283", "Si17–H283"]}, "barrier_eV": {"HSE06": 3.6, "HISS": 3.85, "r²SCAN": 3.51, "RPBE": 3.38}, "reverse_barrier_eV": {"HSE06": 0.32, "HISS": 0.43, "r²SCAN": 0.29, "RPBE": 0.25}, "reaction_energy_eV": {"HSE06": 3.27, "HISS": 3.42, "r²SCAN": 3.22, "RPBE": 3.13}, "agreement_of_the_functionals": {"spread_of_the_barrier": "0.47 eV, or 13% of HSE06's barrier", "all_give_the_reaction_energy_one_sign": true}, "paths": {"HSE06": {"distance_along_it_angstrom": [0.0, 0.41, 0.88, 1.36, 1.83, 2.33, 2.75], "uncorrected_energy_eV": [0.0, 0.15, 0.85, 2.35, 3.6, 3.34, 3.27], "lengths_angstrom": {"C2–H283": [1.1, 1.1, 1.11, 1.29, 1.76, 2.24, 2.52], "C13–Si17": [1.87, 1.87, 1.88, 1.92, 1.97, 2.08, 2.09], "C13–H283": [3.17, 2.85, 2.38, 1.86, 1.36, 1.13, 1.12], "Si17–H283": [2.41, 2.24, 1.98, 1.75, 1.7, 1.79, 1.84]}}, "r²SCAN": {"distance_along_it_angstrom": [0.0, 0.41, 0.92, 1.4, 1.83, 2.27, 2.73], "uncorrected_energy_eV": [0.0, 0.16, 0.95, 2.52, 3.51, 3.29, 3.22], "lengths_angstrom": {"C2–H283": [1.1, 1.1, 1.12, 1.34, 1.78, 2.21, 2.52], "C13–Si17": [1.87, 1.87, 1.89, 1.93, 1.97, 2.07, 2.09], "C13–H283": [3.17, 2.84, 2.33, 1.82, 1.37, 1.14, 1.12], "Si17–H283": [2.41, 2.24, 1.95, 1.73, 1.7, 1.78, 1.84]}}}, "hydrogen's_vibrations_in_r²SCAN": {"moving_atoms_with_all_others_held": ["H283"], "harmonic_modes_per_cm": {"start": [926, 954, 2912], "top": ["1199i", 1006, 1585], "end": [650, 1335, 2615]}, "zero_point_energy_to_add_eV": {"barrier": {"H": -0.136, "D": -0.096}, "reverse_barrier": {"H": -0.125, "D": -0.088}, "reaction_energy": {"H": -0.012, "D": -0.008}}}, "rates": {"about": "Estimates as (kT/h) exp(−barrier/kT), with any zero-point term above, and with no entropy or tunnelling. They are for atoms that already lie as at that end, so the supply of a reactant isn't in them. A barrier under 0.15 eV has none, nor has a path with no top between its ends, or an end that is held or that lies over a dip. The isotope ratio is from the harmonic partition functions of the modes above. An error of 0.1 eV is a factor of 18 at 125 °C, and of 6 at 400 °C.", "forward at 125 °C": {"log10_per_second": {"HSE06": -30.9, "HISS": -34.1, "r²SCAN": -29.8, "RPBE": -28.1}, "spread_in_decades": 6.0, "rate_over_that_with_D_for_every_moving_H": 3.4}, "forward at 400 °C": {"log10_per_second": {"HSE06": -12.8, "HISS": -14.7, "r²SCAN": -12.1, "RPBE": -11.1}, "spread_in_decades": 3.6, "rate_over_that_with_D_for_every_moving_H": 2.2}, "reverse at 125 °C": {"log10_per_second": {"HSE06": 10.5, "HISS": 9.1, "r²SCAN": 10.8}, "spread_in_decades": 1.7, "rate_over_that_with_D_for_every_moving_H": 3.1}, "reverse at 400 °C": {"log10_per_second": {"HSE06": 11.7, "HISS": 10.9, "r²SCAN": 11.9}, "spread_in_decades": 1.0, "rate_over_that_with_D_for_every_moving_H": 2.1}}, "electrons_in_HSE06": {"gap of 4H-SiC, eV": 3.13, "start": {"iao_charges": {"H283": 0.21, "C2": -0.99, "C13": -1.12, "Si17": 1.08}}, "top": {"iao_charges": {"H283": 0.26, "C2": -1.13, "C13": -1.08, "Si17": 1.11}, "localised orbitals over the valence edge of 4H-SiC": [{"eV": 0.33, "spin": "both", "filling": 1.0, "largest_shares": {"C2": 0.42, "H283": 0.07}}]}, "end": {"iao_charges": {"H283": 0.24, "C2": -1.19, "C13": -1.03, "Si17": 1.1}, "localised orbitals over the valence edge of 4H-SiC": [{"eV": 0.71, "spin": "both", "filling": 1.0, "largest_shares": {"C2": 0.53}}]}}, "ends_in_HSE06": {"start": [{"atom": "H283", "bonds_angstrom": {"C2": 1.097}}, {"atom": "C2", "bonds_angstrom": {"H283": 1.097, "Si17": 1.861, "Si19": 1.876, "Si16": 1.877}, "bond_angles_degrees": [106.2, 108.5, 108.6, 108.8, 112.1, 112.4]}, {"atom": "C13", "bonds_angstrom": {"Si201": 1.854, "Si17": 1.867, "Si24": 1.868, "Si25": 1.896}, "bond_angles_degrees": [92.2, 108.6, 108.7, 110.1, 110.3, 125.3]}, {"atom": "Si17", "bonds_angstrom": {"C2": 1.861, "C13": 1.867, "C32": 1.875, "C3": 1.88}, "bond_angles_degrees": [108.7, 109.2, 109.5, 109.7, 109.8, 109.9]}], "end": [{"atom": "H283", "bonds_angstrom": {"C13": 1.118, "Si17": 1.835}, "bond_angles_degrees": [86.4]}, {"atom": "C2", "bonds_angstrom": {"Si17": 1.765, "Si16": 1.803, "Si19": 1.81}, "bond_angles_degrees": [108.1, 110.4, 113.2]}, {"atom": "C13", "bonds_angstrom": {"H283": 1.118, "Si24": 1.909, "Si201": 1.936, "Si25": 1.941}, "bond_angles_degrees": [74.0, 90.9, 108.9, 111.0, 120.5, 128.5]}, {"atom": "Si17", "bonds_angstrom": {"C2": 1.765, "H283": 1.835, "C32": 1.836, "C3": 1.889}, "bond_angles_degrees": [80.1, 88.9, 111.9, 113.6, 118.1, 138.8]}]}, "near_atoms_in_HSE06_angstrom": {"start": {"H283": [1.58, -0.35, -0.46], "C13": [-1.3, 0.31, 0.66], "Si17": [0.39, 0.84, 1.26], "C2": [1.67, -0.36, 0.63], "Si201": [-1.71, -0.24, -1.06], "O246": [-0.75, -1.33, -1.79], "O256": [0.49, 2.31, -0.82], "Si24": [-1.68, -1.38, 1.37], "Si16": [1.24, -2.08, 1.25], "C3": [0.75, 2.56, 0.59], "C1": [-0.47, -2.63, 0.64], "O242": [-1.67, 1.1, -2.0], "Si214": [-0.91, 2.52, -1.64], "Si25": [-2.58, 1.58, 1.26], "C32": [0.4, 0.87, 3.13], "O258": [-3.06, -1.22, -0.77], "Si19": [3.41, 0.16, 1.1], "C6": [-3.35, -1.69, 0.6], "Si46": [-0.01, -0.85, 3.79], "C31": [1.25, -2.07, 3.13], "O266": [3.22, -1.78, -1.75], "Si20": [2.53, 3.11, 1.04], "C11": [2.52, -3.27, 0.63], "Si206": [2.52, -3.13, -1.21], "Si48": [2.12, 1.38, 3.68], "C34": [3.4, 0.16, 3.03]}, "top, those over 0.1 Å from the start": {"H283": [0.0, 0.0, 0.0], "C13": [-1.2, 0.25, 0.59], "Si17": [0.5, 0.87, 1.38], "Si201": [-1.78, -0.28, -1.13], "O246": [-0.85, -1.39, -1.85]}, "end, those over 0.1 Å from the start": {"H283": [-0.51, 0.62, -0.12], "Si17": [0.56, 0.81, 1.35], "Si201": [-1.88, -0.29, -1.16], "O246": [-0.9, -1.38, -1.83], "O256": [0.41, 2.25, -0.79], "O258": [-3.21, -1.2, -0.78]}}, "run_times": ["r²SCAN relaxation in our DFT code (282 atoms): 48 s on 16 vCPUs (AMD EPYC).", "r²SCAN single point with a search for lower states in our DFT code, 4 runs (282 atoms): 100 to 295 s each on 16 vCPUs (AMD EPYC, Intel Xeon).", "sketches of the reaction's routes from a model of springs: 4 s on 2 vCPUs (Intel Xeon).", "searches for saddles and their ends with a learned potential, and not DFT (282 atoms): 24 s on one shared H100.", "r²SCAN single point in our DFT code, 4 runs (282 atoms): 49 to 73 s each on 16 vCPUs (AMD EPYC 9755, Intel Xeon 6975P-C, Intel Xeon Platinum 8488C).", "r²SCAN relaxation of a reaction's end in our DFT code, 8 runs (282 atoms): 44 to 152 s each on 16 vCPUs (AMD EPYC, AMD EPYC 9755, AMD EPYC 9R45, Intel Xeon).", "r²SCAN elastic band in our DFT code (282 atoms): 1,213 s on 16 vCPUs (Intel Xeon).", "HSE06 relaxation in our DFT code (282 atoms): 221 s on 16 vCPUs (AMD EPYC).", "HSE06 single point with a search for lower states in our DFT code (282 atoms): 29 s on one H200.", "HSE06 relaxation of a reaction's end in our DFT code, 2 runs (282 atoms): 371 to 454 s each on 16 vCPUs (Intel Xeon).", "HSE06 elastic band in our DFT code (282 atoms): 2,348 s on 32 vCPUs (Intel Xeon).", "HSE06 single point with a search for lower states in our DFT code, 3 runs (282 atoms): 30 to 31 s each on one H100.", "HISS single point with a search for lower states in our DFT code, 3 runs (282 atoms): 45 to 46 s each on one H100.", "HISS single point with a search for lower states in our DFT code (282 atoms): 53 s on one H200.", "RPBE single point with a search for lower states in our DFT code, 4 runs (282 atoms): 75 to 216 s each on 16 vCPUs (AMD EPYC, Intel Xeon).", "r²SCAN displacements of hydrogen in our DFT code, 3 runs (282 atoms): 142 to 199 s each on 16 vCPUs (AMD EPYC, Intel Xeon)."]}